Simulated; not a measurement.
{"formula": "K2TlAgF6", "space_group": "P2_1/c", "property": "Bader charges", "method": {"name": "r²SCAN, with Bader's analysis of the density", "program": "our DFT code", "known_error": "In our tests on over 100 crystals, our DFT code's and VASP's mean charges of an element differed by 0.01 e in the median, and by about 0.3 e at most, in perchlorates, where our DFT code's match a calculation with all the electrons."}, "notes": ["A Bader charge is not an oxidation state: in a salt it's usually smaller, and in an alloy it also counts how the atoms share the space.", "Our own script averages the atoms' charges, and gives any maximum of the density on a bond between two like atoms of a non-metal or metalloid to those atoms.", "The values leave out spin–orbit coupling.", "The remaining notes are on the crystal's structure and ground state.", "r²SCAN puts Cu's and Ag's filled d levels too high, so such a compound's gap is typically 1 to 2 eV too narrow, and can close."], "caution": "The crystal's structure or ground state is in some doubt; see the notes after the results.", "structure": {"cell": {"a": 6.149, "b": 6.4, "c": 10.584, "beta": 124.52}, "sites": [["K", "4e", 0.2699, 0.0556, 0.752], ["Tl", "2a", 0, 0, 0], ["Ag", "2d", 0.5, 0, 0.5], ["F", "4e", 0.1376, 0.0418, 0.2386], ["F", "4e", 0.2447, 0.7218, 0.0576], ["F", "4e", 0.3317, 0.1911, 0.0465]], "relaxed_in": "r²SCAN", "starting_structure": "a calculated one from the Alexandria database"}, "values": {"mean_charges_e": {"K": 0.9, "Tl": 1.87, "Ag": 0.83, "F": -0.75}, "mean_basin_volumes_Å3": {"K": 19.6, "Tl": 15.2, "Ag": 19.4, "F": 16.3}}, "ground_state": {"method": "r²SCAN", "program": "our DFT code", "energy_above_hull_meV_per_atom": 24, "magnetic_order": "none"}, "notes_on_the_results": {"notes": ["The remaining notes are on the crystal's structure and ground state.", "Learned potentials relaxed some other structures of this formula and put them higher, and DFT didn't calculate them, so one may still be lower."]}, "run_times": {"this_property": ["Our DFT code, r²SCAN single point with Bader charges (20 atoms, 120 k-points): 16 s on 16 vCPUs (Intel Xeon)."]}}